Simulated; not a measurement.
{"material": "amorphous Ta₀.₈Sc₀.₂O₂.₃ on GaN", "family": "amorphous insulators on GaN and silicon carbide", "design": {"channel": "GaN", "host": "Ta", "guest": "Sc", "share": 0.2, "nitrogen": 0}, "what": "one periodic stack of amorphous Ta₀.₈Sc₀.₂O₂.₃ and GaN(0001), with two interfaces", "formula": "Ga120Sc6Ta24H18N120O78", "method": "Quenched from the melt with the learned potential PET-MAD, and partly relaxed in r²SCAN with the channel's inner planes held. The barriers use this stack's line-up, HSE06 edges for the channel, and dielectric-dependent PBE0 edges for the vibrating glass. The channel is two mirrored halves, whose backs are capped with hydrogen and face each other across a gap.", "check_against_measurements": {"summary": "Barriers for holes were compared with 18 photoemission values from three groups, mostly of simple oxides on GaN. A change of insulator within one group's values was 0.63 eV off, against 1.03 eV for predicting no change, but among the metal oxides alone it was hardly better than predicting no change. Barriers for electrons failed the same check (1.6 eV off, no better than no change), and oxynitrides, the interface's own dipole and the other properties are unchecked.", "properties": {"barrier for holes": {"bar": "missed, with an error in a change of 0.63 eV, where 0.5 was allowed and predicting no change gives 1.03", "least_change_taken_as_resolved": "0.65 eV"}}, "failed": {"barrier for electrons": "an error in a change of 1.63 eV, against a bar of 0.50 and 1.60 for predicting no change"}}, "known_limit": "Against 12 measured cases on GaN and SiC, ten of this method's conduction edges were within about 0.8 eV, as often high as low. MgO's was about 3 eV too low, and that of an oxide of Al and Ti 1.5 eV too high. So a change in the barrier for electrons between insulators was no better than predicting none.", "caveats": ["By our own rule, a cell is partly crystallised if its cations' strongest Bragg peak is over half a perfect crystal's. Glassy ones have 0.15 to 0.4 of it, and some lie between.", "The hybrid's gaps of these glasses can miss those of real films by about 2 eV either way. Silica's is 9.9 eV against a measured 8.9 (Afanas'ev and Stesmans, 2000), and MgO's barriers on GaN are 2.3 eV for holes and 0.1 for electrons, against a measured 1.2 and 2.8 (Supardan and colleagues, 2019)."], "against_photoemission": "This very pair wasn't compared. In the check's Ta₂O₅ on GaN, the insulator's conduction edge over the channel's valence edge is 0.78 eV above one group's measured value, and the barrier for holes is 0.44 eV above one group's measured value. This design may miss by another amount.", "quench_ps": 13.8, "partly_crystallised": false, "strongest_bragg_peak_of_the_cations": 0.298, "barriers_ev": {"electrons": 0.946, "holes": 1.615}, "r2scan_gap_at_one_k_point_ev": 2.36, "largest_force_left_ev_angstrom": 0.075, "structure_from_learned_potential": {"lattice_angstrom": [[9.567, 5.524, 0.0], [-9.567, 5.524, 0.0], [0.0, 0.0, 46.316]], "sites_fractional": [["Ga", 0.0028, 0.5005, 0.6068], ["Ga", 0.1661, 0.8331, 0.6061], ["Ga", 0.0002, 0.9967, 0.6051], ["Ga", 0.1696, 0.3312, 0.6069], ["Ga", 0.333, 0.6642, 0.6044], ["Ga", 0.3378, 0.1679, 0.605], ["Ga", 0.5073, 0.5018, 0.6067], ["Ga", 0.6709, 0.8331, 0.6054], ["Ga", 0.5009, 0.9991, 0.6049], ["Ga", 0.6709, 0.3323, 0.6034], ["Ga", 0.8378, 0.6674, 0.6039], ["Ga", 0.8368, 0.1656, 0.608], ["N", 0.1678, 0.6667, 0.5919], ["N", 0.3338, 0.9987, 0.5922], ["N", 0.1692, 0.1653, 0.5921], ["N", 0.3367, 0.4969, 0.5932], ["N", 0.502, 0.8318, 0.5914], ["N", 0.5037, 0.3344, 0.5914], ["N", 0.6702, 0.6678, 0.5915], ["N", 0.8347, 0.0006, 0.5919], ["N", 0.6706, 0.1642, 0.5924], ["N", 0.8382, 0.4995, 0.5908], ["N", 0.002, 0.8341, 0.5909], ["N", 0.0031, 0.3338, 0.5933], ["Ga", 0.1663, 0.6666, 0.5499], ["Ga", 0.333, 0.9995, 0.5499], ["Ga", 0.1669, 0.1666, 0.55], ["Ga", 0.3338, 0.499, 0.5503], ["Ga", 0.5005, 0.8331, 0.5496], ["Ga", 0.5004, 0.3339, 0.5496], ["Ga", 0.6669, 0.6669, 0.5496], ["Ga", 0.8333, 0.0003, 0.55], ["Ga", 0.6678, 0.166, 0.5499], ["Ga", 0.8347, 0.5002, 0.5493], ["Ga", 0.0004, 0.8337, 0.5493], ["Ga", 0.0002, 0.3334, 0.5506], ["N", 0.0, 0.5, 0.5359], ["N", 0.1667, 0.8333, 0.5359], ["N", 0.0, 0.0, 0.5359], ["N", 0.1667, 0.3333, 0.5359], ["N", 0.3333, 0.6667, 0.5359], ["N", 0.3333, 0.1667, 0.5359], ["N", 0.5, 0.5, 0.5359], ["N", 0.6667, 0.8333, 0.5359], ["N", 0.5, 0.0, 0.5359], ["N", 0.6667, 0.3333, 0.5359], ["N", 0.8333, 0.6667, 0.5359], ["N", 0.8333, 0.1667, 0.5359], ["Ga", 0.0, 0.5, 0.4936], ["Ga", 0.1667, 0.8333, 0.4936], ["Ga", 0.0, 0.0, 0.4936], ["Ga", 0.1667, 0.3333, 0.4936], ["Ga", 0.3333, 0.6667, 0.4936], ["Ga", 0.3333, 0.1667, 0.4936], ["Ga", 0.5, 0.5, 0.4936], ["Ga", 0.6667, 0.8333, 0.4936], ["Ga", 0.5, 0.0, 0.4936], ["Ga", 0.6667, 0.3333, 0.4936], ["Ga", 0.8333, 0.6667, 0.4936], ["Ga", 0.8333, 0.1667, 0.4936], ["N", 0.1667, 0.6667, 0.4798], ["N", 0.3333, 1.0, 0.4798], ["N", 0.1667, 0.1667, 0.4798], ["N", 0.3333, 0.5, 0.4798], ["N", 0.5, 0.8333, 0.4798], ["N", 0.5, 0.3333, 0.4798], ["N", 0.6667, 0.6667, 0.4798], ["N", 0.8333, 1.0, 0.4798], ["N", 0.6667, 0.1667, 0.4798], ["N", 0.8333, 0.5, 0.4798], ["N", 0.0, 0.8333, 0.4798], ["N", 1.0, 0.3333, 0.4798], ["Ga", 0.1667, 0.6667, 0.4376], ["Ga", 0.3333, 1.0, 0.4376], ["Ga", 0.1667, 0.1667, 0.4376], ["Ga", 0.3333, 0.5, 0.4376], ["Ga", 0.5, 0.8333, 0.4376], ["Ga", 0.5, 0.3333, 0.4376], ["Ga", 0.6667, 0.6667, 0.4376], ["Ga", 0.8333, 1.0, 0.4376], ["Ga", 0.6667, 0.1667, 0.4376], ["Ga", 0.8333, 0.5, 0.4376], ["Ga", 0.0, 0.8333, 0.4376], ["Ga", 1.0, 0.3333, 0.4376], ["N", 0.0, 0.5, 0.4237], ["N", 0.1667, 0.8333, 0.4237], ["N", 0.0, 0.0, 0.4237], ["N", 0.1667, 0.3333, 0.4237], ["N", 0.3333, 0.6667, 0.4237], ["N", 0.3333, 0.1667, 0.4237], ["N", 0.5, 0.5, 0.4237], ["N", 0.6667, 0.8333, 0.4237], ["N", 0.5, 0.0, 0.4237], ["N", 0.6667, 0.3333, 0.4237], ["N", 0.8333, 0.6667, 0.4237], ["N", 0.8333, 0.1667, 0.4237], ["Ga", 0.0, 0.5, 0.3815], ["Ga", 0.1667, 0.8333, 0.3815], ["Ga", 0.0, 0.0, 0.3815], ["Ga", 0.1667, 0.3333, 0.3815], ["Ga", 0.3333, 0.6667, 0.3815], ["Ga", 0.3333, 0.1667, 0.3815], ["Ga", 0.5, 0.5, 0.3815], ["Ga", 0.6667, 0.8333, 0.3815], ["Ga", 0.5, 0.0, 0.3815], ["Ga", 0.6667, 0.3333, 0.3815], ["Ga", 0.8333, 0.6667, 0.3815], ["Ga", 0.8333, 0.1667, 0.3815], ["N", 0.1667, 0.6667, 0.3677], ["N", 0.3333, 1.0, 0.3677], ["N", 0.1667, 0.1667, 0.3677], ["N", 0.3333, 0.5, 0.3677], ["N", 0.5, 0.8333, 0.3677], ["N", 0.5, 0.3333, 0.3677], ["N", 0.6667, 0.6667, 0.3677], ["N", 0.8333, 1.0, 0.3677], ["N", 0.6667, 0.1667, 0.3677], ["N", 0.8333, 0.5, 0.3677], ["N", 0.0, 0.8333, 0.3677], ["N", 1.0, 0.3333, 0.3677], ["H", 0.3333, 1.0, 0.3456], ["H", 0.1667, 0.1667, 0.3456], ["H", 0.3333, 0.5, 0.3456], ["H", 0.5, 0.8333, 0.3456], ["H", 0.6667, 0.6667, 0.3456], ["H", 0.6667, 0.1667, 0.3456], ["H", 0.8333, 0.5, 0.3456], ["H", 0.0, 0.8333, 0.3456], ["H", 1.0, 0.3333, 0.3456], ["Ga", 0.0042, 0.5065, 0.0002], ["Ga", 0.171, 0.8357, 0.9994], ["Ga", 0.998, 0.001, 0.0015], ["Ga", 0.1694, 0.3369, 0.0015], ["Ga", 0.3358, 0.6688, 0.9987], ["Ga", 0.3327, 0.1656, 0.0], ["Ga", 0.499, 0.5031, 0.9977], ["Ga", 0.665, 0.8354, 0.0021], ["Ga", 0.5018, 0.0032, 0.0], ["Ga", 0.6666, 0.3334, 0.0003], ["Ga", 0.8295, 0.6621, 0.0014], ["Ga", 0.8342, 0.1701, 0.0026], ["N", 0.172, 0.6709, 0.0143], ["N", 0.3351, 0.0014, 0.0144], ["N", 0.1662, 0.1667, 0.0137], ["N", 0.337, 0.5048, 0.014], ["N", 0.4985, 0.8358, 0.0138], ["N", 0.4987, 0.3359, 0.0128], ["N", 0.6641, 0.6661, 0.0144], ["N", 0.8324, 0.0024, 0.0153], ["N", 0.6649, 0.168, 0.015], ["N", 0.8338, 0.4989, 0.014], ["N", 0.0006, 0.8318, 0.0131], ["N", 0.003, 0.3387, 0.014], ["Ga", 0.1682, 0.6676, 0.0559], ["Ga", 0.3337, 0.9999, 0.056], ["Ga", 0.1671, 0.1667, 0.0561], ["Ga", 0.335, 0.5017, 0.0558], ["Ga", 0.499, 0.8335, 0.0559], ["Ga", 0.4998, 0.3342, 0.0553], ["Ga", 0.6655, 0.6657, 0.0561], ["Ga", 0.8331, 0.0002, 0.0568], ["Ga", 0.6657, 0.1666, 0.0565], ["Ga", 0.8335, 0.4995, 0.0561], ["Ga", 0.0007, 0.8328, 0.0557], ["Ga", 0.0009, 0.3347, 0.0562], ["N", 0.0, 0.5, 0.0699], ["N", 0.1667, 0.8333, 0.0699], ["N", 0.0, 0.0, 0.0699], ["N", 0.1667, 0.3333, 0.0699], ["N", 0.3333, 0.6667, 0.0699], ["N", 0.3333, 0.1667, 0.0699], ["N", 0.5, 0.5, 0.0699], ["N", 0.6667, 0.8333, 0.0699], ["N", 0.5, 0.0, 0.0699], ["N", 0.6667, 0.3333, 0.0699], ["N", 0.8333, 0.6667, 0.0699], ["N", 0.8333, 0.1667, 0.0699], ["Ga", 0.0, 0.5, 0.1121], ["Ga", 0.1667, 0.8333, 0.1121], ["Ga", 0.0, 0.0, 0.1121], ["Ga", 0.1667, 0.3333, 0.1121], ["Ga", 0.3333, 0.6667, 0.1121], ["Ga", 0.3333, 0.1667, 0.1121], ["Ga", 0.5, 0.5, 0.1121], ["Ga", 0.6667, 0.8333, 0.1121], ["Ga", 0.5, 0.0, 0.1121], ["Ga", 0.6667, 0.3333, 0.1121], ["Ga", 0.8333, 0.6667, 0.1121], ["Ga", 0.8333, 0.1667, 0.1121], ["N", 0.1667, 0.6667, 0.126], ["N", 0.3333, 1.0, 0.126], ["N", 0.1667, 0.1667, 0.126], ["N", 0.3333, 0.5, 0.126], ["N", 0.5, 0.8333, 0.126], ["N", 0.5, 0.3333, 0.126], ["N", 0.6667, 0.6667, 0.126], ["N", 0.8333, 1.0, 0.126], ["N", 0.6667, 0.1667, 0.126], ["N", 0.8333, 0.5, 0.126], ["N", 0.0, 0.8333, 0.126], ["N", 1.0, 0.3333, 0.126], ["Ga", 0.1667, 0.6667, 0.1682], ["Ga", 0.3333, 1.0, 0.1682], ["Ga", 0.1667, 0.1667, 0.1682], ["Ga", 0.3333, 0.5, 0.1682], ["Ga", 0.5, 0.8333, 0.1682], ["Ga", 0.5, 0.3333, 0.1682], ["Ga", 0.6667, 0.6667, 0.1682], ["Ga", 0.8333, 1.0, 0.1682], ["Ga", 0.6667, 0.1667, 0.1682], ["Ga", 0.8333, 0.5, 0.1682], ["Ga", 0.0, 0.8333, 0.1682], ["Ga", 1.0, 0.3333, 0.1682], ["N", 0.0, 0.5, 0.182], ["N", 0.1667, 0.8333, 0.182], ["N", 0.0, 0.0, 0.182], ["N", 0.1667, 0.3333, 0.182], ["N", 0.3333, 0.6667, 0.182], ["N", 0.3333, 0.1667, 0.182], ["N", 0.5, 0.5, 0.182], ["N", 0.6667, 0.8333, 0.182], ["N", 0.5, 0.0, 0.182], ["N", 0.6667, 0.3333, 0.182], ["N", 0.8333, 0.6667, 0.182], ["N", 0.8333, 0.1667, 0.182], ["Ga", 0.0, 0.5, 0.2243], ["Ga", 0.1667, 0.8333, 0.2243], ["Ga", 0.0, 0.0, 0.2243], ["Ga", 0.1667, 0.3333, 0.2243], ["Ga", 0.3333, 0.6667, 0.2243], ["Ga", 0.3333, 0.1667, 0.2243], ["Ga", 0.5, 0.5, 0.2243], ["Ga", 0.6667, 0.8333, 0.2243], ["Ga", 0.5, 0.0, 0.2243], ["Ga", 0.6667, 0.3333, 0.2243], ["Ga", 0.8333, 0.6667, 0.2243], ["Ga", 0.8333, 0.1667, 0.2243], ["N", 0.1667, 0.6667, 0.2381], ["N", 0.3333, 1.0, 0.2381], ["N", 0.1667, 0.1667, 0.2381], ["N", 0.3333, 0.5, 0.2381], ["N", 0.5, 0.8333, 0.2381], ["N", 0.5, 0.3333, 0.2381], ["N", 0.6667, 0.6667, 0.2381], ["N", 0.8333, 1.0, 0.2381], ["N", 0.6667, 0.1667, 0.2381], ["N", 0.8333, 0.5, 0.2381], ["N", 0.0, 0.8333, 0.2381], ["N", 1.0, 0.3333, 0.2381], ["H", 0.3333, 1.0, 0.2601], ["H", 0.1667, 0.1667, 0.2601], ["H", 0.3333, 0.5, 0.2601], ["H", 0.5, 0.8333, 0.2601], ["H", 0.6667, 0.6667, 0.2601], ["H", 0.6667, 0.1667, 0.2601], ["H", 0.8333, 0.5, 0.2601], ["H", 0.0, 0.8333, 0.2601], ["H", 1.0, 0.3333, 0.2601], ["Ta", 0.4187, 0.3543, 0.8261], ["O", 0.4152, 0.2662, 0.8623], ["O", 0.5234, 0.5689, 0.8527], ["O", 0.131, 0.818, 0.645], ["O", 0.2266, 0.308, 0.8491], ["Ta", 0.4976, 0.8267, 0.6603], ["O", 0.1818, 0.925, 0.7939], ["O", 0.66, 0.8268, 0.9623], ["O", 0.4836, 0.238, 0.7559], ["Ta", 0.0139, 0.1522, 0.6652], ["O", 0.8538, 0.525, 0.8485], ["O", 0.2359, 0.0365, 0.9016], ["O", 0.3807, 0.0428, 0.6986], ["O", 0.0438, 0.6469, 0.9012], ["Ta", 0.306, 0.5126, 0.7688], ["O", 0.8189, 0.1906, 0.9641], ["O", 0.6126, 0.4235, 0.8195], ["O", 0.0873, 0.8316, 0.8486], ["O", 0.3689, 0.7046, 0.7712], ["O", 0.7112, 0.5198, 0.7611], ["O", 0.8137, 0.3321, 0.9118], ["O", 0.1189, 0.4795, 0.7518], ["O", 0.3679, 0.1823, 0.6443], ["Ta", 0.363, 0.1845, 0.6836], ["O", 0.3423, 0.8443, 0.9168], ["O", 0.4882, 0.4968, 0.957], ["O", 0.663, 0.3289, 0.9604], ["O", 0.2449, 0.566, 0.8607], ["Ta", 0.2563, 0.219, 0.8864], ["Ta", 0.7861, 0.5169, 0.7952], ["Ta", 0.4697, 0.8761, 0.7925], ["Ta", 0.8223, 0.8174, 0.9442], ["O", 0.0001, 0.1688, 0.7077], ["Ta", 0.0132, 0.8193, 0.8108], ["O", 0.1718, 0.2957, 0.7624], ["Ta", 0.8465, 0.0423, 0.8022], ["O", 0.7333, 0.5144, 0.897], ["O", 0.5557, 0.357, 0.6937], ["Sc", 0.5917, 0.4146, 0.9319], ["O", 0.4673, 0.8203, 0.6999], ["Sc", 0.7669, 0.9621, 0.8806], ["O", 0.8689, 0.1651, 0.6476], ["Sc", 0.3225, 0.856, 0.7156], ["O", 0.9695, 0.3765, 0.8656], ["O", 0.9882, 0.9976, 0.6447], ["Sc", 0.7234, 0.6042, 0.8559], ["O", 0.1612, 0.3025, 0.6469], ["Ta", 0.352, 0.0748, 0.7741], ["O", 0.3349, 0.3057, 0.7154], ["Ta", 0.6958, 0.1807, 0.9361], ["Ta", 0.1142, 0.3952, 0.8426], ["O", 0.7886, 0.6501, 0.9617], ["O", 0.9488, 0.9512, 0.7999], ["O", 0.1738, 0.3107, 0.9045], ["O", 0.7187, 0.8124, 0.9117], ["Ta", 0.8918, 0.4851, 0.8857], ["Ta", 0.1561, 0.1834, 0.7296], ["O", 0.46, 0.0351, 0.8041], ["Ta", 0.4414, 0.6761, 0.8628], ["O", 0.3288, 0.1285, 0.961], ["O", 0.8447, 0.6493, 0.6432], ["Sc", 0.5314, 0.8194, 0.927], ["Ta", 0.6887, 0.4826, 0.6638], ["O", 0.516, 0.0167, 0.9589], ["O", 0.5534, 0.5128, 0.6456], ["O", 0.0358, 0.569, 0.9625], ["O", 0.8473, 0.3813, 0.7881], ["O", 0.3966, 0.3436, 0.9145], ["O", 0.6992, 0.0388, 0.9143], ["O", 0.9713, 0.827, 0.9193], ["O", 0.4987, 0.9811, 0.6447], ["O", 0.6572, 0.9342, 0.7867], ["O", 0.3735, 0.4736, 0.8037], ["O", 0.6558, 0.8295, 0.6457], ["O", 0.1943, 0.0553, 0.7478], ["O", 0.5583, 0.8529, 0.8781], ["O", 0.2117, 0.8486, 0.9598], ["O", 0.3448, 0.6739, 0.6443], ["O", 0.954, 0.9784, 0.9629], ["O", 0.6952, 0.346, 0.6431], ["O", 0.9865, 0.2357, 0.8148], ["Ta", 0.9921, 0.3477, 0.7778], ["O", 0.8, 0.6842, 0.8153], ["O", 0.0476, 0.0682, 0.8776], ["Ta", 0.0166, 0.6633, 0.6683], ["O", 0.984, 0.6579, 0.7912], ["O", 0.4445, 0.5255, 0.7459], ["O", 0.8825, 0.1579, 0.7668], ["O", 0.4351, 0.6248, 0.9054], ["Sc", 0.5383, 0.4137, 0.7354], ["Ta", 0.3559, 0.0193, 0.9339], ["O", 0.3429, 0.6684, 0.9578], ["O", 0.8398, 0.5669, 0.6916], ["O", 0.1664, 0.1039, 0.6883], ["Ta", 0.1723, 0.671, 0.9348], ["O", 0.3359, 0.1993, 0.8039], ["O", 0.1996, 0.357, 0.9629], ["O", 0.3819, 0.9302, 0.7565], ["O", 0.1774, 0.5199, 0.9197], ["O", 0.1392, 0.72, 0.6999], ["O", 0.4391, 0.7752, 0.8271], ["Ta", 0.3073, 0.4563, 0.9318], ["O", 0.7824, 0.0182, 0.8396], ["Ta", 0.0312, 0.893, 0.8824], ["O", 0.5207, 0.1732, 0.9179], ["O", 0.0178, 0.5228, 0.647], ["O", 0.8481, 0.8121, 0.8672], ["O", 0.1386, 0.483, 0.8061]]}, "structure_after_r2scan": {"lattice_angstrom": [[9.567, 5.524, 0.0], [-9.567, 5.524, 0.0], [0.0, 0.0, 46.316]], "sites_fractional": [["Ga", 0.0033, 0.5007, 0.6065], ["Ga", 0.166, 0.8327, 0.6059], ["Ga", 0.0004, 0.9969, 0.6047], ["Ga", 0.1691, 0.3308, 0.6069], ["Ga", 0.3337, 0.6645, 0.6045], ["Ga", 0.3377, 0.1681, 0.6051], ["Ga", 0.5078, 0.5017, 0.6066], ["Ga", 0.6715, 0.8335, 0.6054], ["Ga", 0.5012, 0.9994, 0.6047], ["Ga", 0.6712, 0.3326, 0.6036], ["Ga", 0.8377, 0.6672, 0.6041], ["Ga", 0.8369, 0.1654, 0.6075], ["N", 0.1686, 0.6668, 0.5918], ["N", 0.3339, 0.9991, 0.5922], ["N", 0.1695, 0.1656, 0.592], ["N", 0.3368, 0.4968, 0.5933], ["N", 0.5025, 0.8321, 0.5913], ["N", 0.5041, 0.3343, 0.5914], ["N", 0.6707, 0.668, 0.5915], ["N", 0.8349, 0.0006, 0.5916], ["N", 0.6709, 0.1648, 0.5923], ["N", 0.8383, 0.4996, 0.5909], ["N", 0.0019, 0.8337, 0.5908], ["N", 0.0033, 0.3338, 0.5931], ["Ga", 0.1665, 0.6667, 0.5499], ["Ga", 0.333, 0.9996, 0.5499], ["Ga", 0.167, 0.1667, 0.5499], ["Ga", 0.3338, 0.499, 0.5504], ["Ga", 0.5006, 0.8332, 0.5496], ["Ga", 0.5005, 0.3339, 0.5496], ["Ga", 0.6671, 0.667, 0.5497], ["Ga", 0.8332, 0.0002, 0.5499], ["Ga", 0.6678, 0.1662, 0.5499], ["Ga", 0.8347, 0.5003, 0.5494], ["Ga", 0.0003, 0.8336, 0.5493], ["Ga", 0.0003, 0.3335, 0.5505], ["N", 0.0, 0.5, 0.5359], ["N", 0.1667, 0.8333, 0.5359], ["N", 0.0, 0.0, 0.5359], ["N", 0.1667, 0.3333, 0.5359], ["N", 0.3333, 0.6667, 0.5359], ["N", 0.3333, 0.1667, 0.5359], ["N", 0.5, 0.5, 0.5359], ["N", 0.6667, 0.8333, 0.5359], ["N", 0.5, 0.0, 0.5359], ["N", 0.6667, 0.3333, 0.5359], ["N", 0.8333, 0.6667, 0.5359], ["N", 0.8333, 0.1667, 0.5359], ["Ga", 0.0, 0.5, 0.4936], ["Ga", 0.1667, 0.8333, 0.4936], ["Ga", 0.0, 0.0, 0.4936], ["Ga", 0.1667, 0.3333, 0.4936], ["Ga", 0.3333, 0.6667, 0.4936], ["Ga", 0.3333, 0.1667, 0.4936], ["Ga", 0.5, 0.5, 0.4936], ["Ga", 0.6667, 0.8333, 0.4936], ["Ga", 0.5, 0.0, 0.4936], ["Ga", 0.6667, 0.3333, 0.4936], ["Ga", 0.8333, 0.6667, 0.4936], ["Ga", 0.8333, 0.1667, 0.4936], ["N", 0.1667, 0.6667, 0.4798], ["N", 0.3333, 1.0, 0.4798], ["N", 0.1667, 0.1667, 0.4798], ["N", 0.3333, 0.5, 0.4798], ["N", 0.5, 0.8333, 0.4798], ["N", 0.5, 0.3333, 0.4798], ["N", 0.6667, 0.6667, 0.4798], ["N", 0.8333, 1.0, 0.4798], ["N", 0.6667, 0.1667, 0.4798], ["N", 0.8333, 0.5, 0.4798], ["N", 0.0, 0.8333, 0.4798], ["N", 1.0, 0.3333, 0.4798], ["Ga", 0.1667, 0.6667, 0.4376], ["Ga", 0.3333, 1.0, 0.4376], ["Ga", 0.1667, 0.1667, 0.4376], ["Ga", 0.3333, 0.5, 0.4376], ["Ga", 0.5, 0.8333, 0.4376], ["Ga", 0.5, 0.3333, 0.4376], ["Ga", 0.6667, 0.6667, 0.4376], ["Ga", 0.8333, 1.0, 0.4376], ["Ga", 0.6667, 0.1667, 0.4376], ["Ga", 0.8333, 0.5, 0.4376], ["Ga", 0.0, 0.8333, 0.4376], ["Ga", 1.0, 0.3333, 0.4376], ["N", 0.0, 0.5, 0.4237], ["N", 0.1667, 0.8333, 0.4237], ["N", 0.0, 0.0, 0.4237], ["N", 0.1667, 0.3333, 0.4237], ["N", 0.3333, 0.6667, 0.4237], ["N", 0.3333, 0.1667, 0.4237], ["N", 0.5, 0.5, 0.4237], ["N", 0.6667, 0.8333, 0.4237], ["N", 0.5, 0.0, 0.4237], ["N", 0.6667, 0.3333, 0.4237], ["N", 0.8333, 0.6667, 0.4237], ["N", 0.8333, 0.1667, 0.4237], ["Ga", 0.0, 0.5, 0.3815], ["Ga", 0.1667, 0.8333, 0.3815], ["Ga", 0.0, 0.0, 0.3815], ["Ga", 0.1667, 0.3333, 0.3815], ["Ga", 0.3333, 0.6667, 0.3815], ["Ga", 0.3333, 0.1667, 0.3815], ["Ga", 0.5, 0.5, 0.3815], ["Ga", 0.6667, 0.8333, 0.3815], ["Ga", 0.5, 0.0, 0.3815], ["Ga", 0.6667, 0.3333, 0.3815], ["Ga", 0.8333, 0.6667, 0.3815], ["Ga", 0.8333, 0.1667, 0.3815], ["N", 0.1667, 0.6667, 0.3677], ["N", 0.3333, 1.0, 0.3677], ["N", 0.1667, 0.1667, 0.3677], ["N", 0.3333, 0.5, 0.3677], ["N", 0.5, 0.8333, 0.3677], ["N", 0.5, 0.3333, 0.3677], ["N", 0.6667, 0.6667, 0.3677], ["N", 0.8333, 1.0, 0.3677], ["N", 0.6667, 0.1667, 0.3677], ["N", 0.8333, 0.5, 0.3677], ["N", 0.0, 0.8333, 0.3677], ["N", 1.0, 0.3333, 0.3677], ["H", 0.3333, 1.0, 0.3456], ["H", 0.1667, 0.1667, 0.3456], ["H", 0.3333, 0.5, 0.3456], ["H", 0.5, 0.8333, 0.3456], ["H", 0.6667, 0.6667, 0.3456], ["H", 0.6667, 0.1667, 0.3456], ["H", 0.8333, 0.5, 0.3456], ["H", 0.0, 0.8333, 0.3456], ["H", 1.0, 0.3333, 0.3456], ["Ga", 0.0001, 0.5048, 0.0002], ["Ga", 0.1673, 0.8336, 0.9995], ["Ga", 0.9938, 0.9987, 0.001], ["Ga", 0.1658, 0.3348, 0.0016], ["Ga", 0.3318, 0.667, 0.9988], ["Ga", 0.3292, 0.1635, 0.9998], ["Ga", 0.4952, 0.5022, 0.9983], ["Ga", 0.6616, 0.8346, 0.0021], ["Ga", 0.4981, 0.0008, 1.0], ["Ga", 0.6619, 0.331, 1.0], ["Ga", 0.8255, 0.6601, 0.0008], ["Ga", 0.8308, 0.1694, 0.002], ["N", 0.1684, 0.669, 0.0143], ["N", 0.332, 0.9996, 0.0143], ["N", 0.1628, 0.1643, 0.0135], ["N", 0.3332, 0.5032, 0.0141], ["N", 0.495, 0.834, 0.0139], ["N", 0.4952, 0.3345, 0.0127], ["N", 0.6617, 0.6656, 0.0143], ["N", 0.8294, 0.0019, 0.015], ["N", 0.6614, 0.1665, 0.0148], ["N", 0.8294, 0.497, 0.0137], ["N", 0.9967, 0.8296, 0.0128], ["N", 0.9996, 0.3372, 0.0139], ["Ga", 0.1677, 0.6674, 0.0559], ["Ga", 0.3335, 0.9998, 0.056], ["Ga", 0.1666, 0.1663, 0.056], ["Ga", 0.3344, 0.5015, 0.0559], ["Ga", 0.4985, 0.8333, 0.056], ["Ga", 0.4993, 0.3339, 0.0553], ["Ga", 0.6654, 0.6659, 0.0562], ["Ga", 0.8328, 0.0003, 0.0566], ["Ga", 0.6653, 0.1664, 0.0564], ["Ga", 0.8328, 0.4993, 0.056], ["Ga", 0.0, 0.8325, 0.0556], ["Ga", 0.0002, 0.3344, 0.0561], ["N", 0.0, 0.5, 0.0699], ["N", 0.1667, 0.8333, 0.0699], ["N", 0.0, 0.0, 0.0699], ["N", 0.1667, 0.3333, 0.0699], ["N", 0.3333, 0.6667, 0.0699], ["N", 0.3333, 0.1667, 0.0699], ["N", 0.5, 0.5, 0.0699], ["N", 0.6667, 0.8333, 0.0699], ["N", 0.5, 0.0, 0.0699], ["N", 0.6667, 0.3333, 0.0699], ["N", 0.8333, 0.6667, 0.0699], ["N", 0.8333, 0.1667, 0.0699], ["Ga", 0.0, 0.5, 0.1121], ["Ga", 0.1667, 0.8333, 0.1121], ["Ga", 0.0, 0.0, 0.1121], ["Ga", 0.1667, 0.3333, 0.1121], ["Ga", 0.3333, 0.6667, 0.1121], ["Ga", 0.3333, 0.1667, 0.1121], ["Ga", 0.5, 0.5, 0.1121], ["Ga", 0.6667, 0.8333, 0.1121], ["Ga", 0.5, 0.0, 0.1121], ["Ga", 0.6667, 0.3333, 0.1121], ["Ga", 0.8333, 0.6667, 0.1121], ["Ga", 0.8333, 0.1667, 0.1121], ["N", 0.1667, 0.6667, 0.126], ["N", 0.3333, 1.0, 0.126], ["N", 0.1667, 0.1667, 0.126], ["N", 0.3333, 0.5, 0.126], ["N", 0.5, 0.8333, 0.126], ["N", 0.5, 0.3333, 0.126], ["N", 0.6667, 0.6667, 0.126], ["N", 0.8333, 1.0, 0.126], ["N", 0.6667, 0.1667, 0.126], ["N", 0.8333, 0.5, 0.126], ["N", 0.0, 0.8333, 0.126], ["N", 1.0, 0.3333, 0.126], ["Ga", 0.1667, 0.6667, 0.1682], ["Ga", 0.3333, 1.0, 0.1682], ["Ga", 0.1667, 0.1667, 0.1682], ["Ga", 0.3333, 0.5, 0.1682], ["Ga", 0.5, 0.8333, 0.1682], ["Ga", 0.5, 0.3333, 0.1682], ["Ga", 0.6667, 0.6667, 0.1682], ["Ga", 0.8333, 1.0, 0.1682], ["Ga", 0.6667, 0.1667, 0.1682], ["Ga", 0.8333, 0.5, 0.1682], ["Ga", 0.0, 0.8333, 0.1682], ["Ga", 1.0, 0.3333, 0.1682], ["N", 0.0, 0.5, 0.182], ["N", 0.1667, 0.8333, 0.182], ["N", 0.0, 0.0, 0.182], ["N", 0.1667, 0.3333, 0.182], ["N", 0.3333, 0.6667, 0.182], ["N", 0.3333, 0.1667, 0.182], ["N", 0.5, 0.5, 0.182], ["N", 0.6667, 0.8333, 0.182], ["N", 0.5, 0.0, 0.182], ["N", 0.6667, 0.3333, 0.182], ["N", 0.8333, 0.6667, 0.182], ["N", 0.8333, 0.1667, 0.182], ["Ga", 0.0, 0.5, 0.2243], ["Ga", 0.1667, 0.8333, 0.2243], ["Ga", 0.0, 0.0, 0.2243], ["Ga", 0.1667, 0.3333, 0.2243], ["Ga", 0.3333, 0.6667, 0.2243], ["Ga", 0.3333, 0.1667, 0.2243], ["Ga", 0.5, 0.5, 0.2243], ["Ga", 0.6667, 0.8333, 0.2243], ["Ga", 0.5, 0.0, 0.2243], ["Ga", 0.6667, 0.3333, 0.2243], ["Ga", 0.8333, 0.6667, 0.2243], ["Ga", 0.8333, 0.1667, 0.2243], ["N", 0.1667, 0.6667, 0.2381], ["N", 0.3333, 1.0, 0.2381], ["N", 0.1667, 0.1667, 0.2381], ["N", 0.3333, 0.5, 0.2381], ["N", 0.5, 0.8333, 0.2381], ["N", 0.5, 0.3333, 0.2381], ["N", 0.6667, 0.6667, 0.2381], ["N", 0.8333, 1.0, 0.2381], ["N", 0.6667, 0.1667, 0.2381], ["N", 0.8333, 0.5, 0.2381], ["N", 0.0, 0.8333, 0.2381], ["N", 1.0, 0.3333, 0.2381], ["H", 0.3333, 1.0, 0.2601], ["H", 0.1667, 0.1667, 0.2601], ["H", 0.3333, 0.5, 0.2601], ["H", 0.5, 0.8333, 0.2601], ["H", 0.6667, 0.6667, 0.2601], ["H", 0.6667, 0.1667, 0.2601], ["H", 0.8333, 0.5, 0.2601], ["H", 0.0, 0.8333, 0.2601], ["H", 1.0, 0.3333, 0.2601], ["Ta", 0.4067, 0.354, 0.8265], ["O", 0.4065, 0.2624, 0.8621], ["O", 0.5117, 0.5678, 0.8527], ["O", 0.1309, 0.8158, 0.6446], ["O", 0.2194, 0.3085, 0.8497], ["Ta", 0.4997, 0.8294, 0.6604], ["O", 0.1747, 0.9279, 0.7947], ["O", 0.6513, 0.8241, 0.9623], ["O", 0.4743, 0.2362, 0.7552], ["Ta", 0.0103, 0.1486, 0.665], ["O", 0.843, 0.5249, 0.8484], ["O", 0.226, 0.032, 0.9023], ["O", 0.3792, 0.0418, 0.6979], ["O", 0.0332, 0.6416, 0.9013], ["Ta", 0.2889, 0.5068, 0.7688], ["O", 0.8114, 0.189, 0.9637], ["O", 0.6012, 0.4265, 0.8197], ["O", 0.0745, 0.8266, 0.8485], ["O", 0.3499, 0.6996, 0.7713], ["O", 0.6963, 0.5241, 0.7613], ["O", 0.7991, 0.3269, 0.9111], ["O", 0.1, 0.4708, 0.752], ["O", 0.366, 0.1849, 0.6444], ["Ta", 0.3597, 0.1837, 0.6837], ["O", 0.3306, 0.8367, 0.9167], ["O", 0.4806, 0.4977, 0.9576], ["O", 0.6498, 0.3225, 0.96], ["O", 0.2312, 0.564, 0.8603], ["Ta", 0.2522, 0.2163, 0.8869], ["Ta", 0.7722, 0.5197, 0.7952], ["Ta", 0.4584, 0.8702, 0.7928], ["Ta", 0.81, 0.811, 0.944], ["O", 0.9914, 0.1601, 0.7074], ["Ta", 0.0034, 0.8203, 0.8105], ["O", 0.1631, 0.2917, 0.7616], ["Ta", 0.833, 0.0376, 0.8019], ["O", 0.7247, 0.5161, 0.8969], ["O", 0.5513, 0.3582, 0.6942], ["Sc", 0.5912, 0.4274, 0.9334], ["O", 0.4695, 0.825, 0.6998], ["Sc", 0.7512, 0.9553, 0.8803], ["O", 0.866, 0.1616, 0.647], ["Sc", 0.3219, 0.8556, 0.7156], ["O", 0.9568, 0.3722, 0.8653], ["O", 0.9874, 0.9962, 0.6442], ["Sc", 0.7133, 0.6055, 0.8565], ["O", 0.1569, 0.3003, 0.6468], ["Ta", 0.3463, 0.0735, 0.7743], ["O", 0.3261, 0.3032, 0.7149], ["Ta", 0.6856, 0.1761, 0.9359], ["Ta", 0.1027, 0.3915, 0.8427], ["O", 0.7747, 0.6407, 0.9608], ["O", 0.9379, 0.9497, 0.7985], ["O", 0.1689, 0.3095, 0.9044], ["O", 0.7049, 0.8049, 0.9115], ["Ta", 0.8802, 0.4819, 0.8854], ["Ta", 0.1479, 0.1775, 0.7294], ["O", 0.4526, 0.0316, 0.8042], ["Ta", 0.4277, 0.6722, 0.8635], ["O", 0.3232, 0.1258, 0.9609], ["O", 0.8444, 0.6477, 0.6434], ["Sc", 0.5206, 0.8179, 0.9276], ["Ta", 0.6875, 0.4809, 0.6643], ["O", 0.5078, 0.0089, 0.9588], ["O", 0.5557, 0.5132, 0.6452], ["O", 0.0242, 0.5631, 0.9625], ["O", 0.8297, 0.3812, 0.7885], ["O", 0.395, 0.3446, 0.9146], ["O", 0.691, 0.0342, 0.9144], ["O", 0.9569, 0.8222, 0.9185], ["O", 0.4993, 0.982, 0.6443], ["O", 0.6444, 0.9242, 0.7861], ["O", 0.3575, 0.4695, 0.8036], ["O", 0.6574, 0.8316, 0.6455], ["O", 0.1898, 0.0507, 0.7473], ["O", 0.5442, 0.8501, 0.8784], ["O", 0.2024, 0.8429, 0.9599], ["O", 0.3476, 0.6767, 0.6443], ["O", 0.9447, 0.9697, 0.9627], ["O", 0.6938, 0.3452, 0.6433], ["O", 0.9751, 0.232, 0.8146], ["Ta", 0.9732, 0.3452, 0.7788], ["O", 0.79, 0.6863, 0.816], ["O", 0.0477, 0.0695, 0.8763], ["Ta", 0.0169, 0.6609, 0.668], ["O", 0.9704, 0.6607, 0.7899], ["O", 0.4273, 0.5235, 0.7454], ["O", 0.8639, 0.1559, 0.7673], ["O", 0.4233, 0.621, 0.9056], ["Sc", 0.5252, 0.4132, 0.7355], ["Ta", 0.3458, 0.0127, 0.9339], ["O", 0.3341, 0.6655, 0.958], ["O", 0.8411, 0.5647, 0.6915], ["O", 0.1621, 0.1003, 0.6882], ["Ta", 0.1615, 0.6648, 0.935], ["O", 0.3312, 0.202, 0.8035], ["O", 0.1911, 0.351, 0.9628], ["O", 0.3778, 0.9317, 0.7563], ["O", 0.1664, 0.5135, 0.9202], ["O", 0.1411, 0.7177, 0.6993], ["O", 0.4299, 0.77, 0.8273], ["Ta", 0.2986, 0.4517, 0.932], ["O", 0.7691, 0.014, 0.8392], ["Ta", 0.0228, 0.8919, 0.882], ["O", 0.5095, 0.1557, 0.9166], ["O", 0.018, 0.5208, 0.6466], ["O", 0.8396, 0.8173, 0.8669], ["O", 0.1225, 0.48, 0.8065]]}, "definitions": "The barrier for holes is the channel's valence edge less the insulator's, and that for electrons is the insulator's conduction edge less the channel's. By our own rule, the glass's valence edge passes over one filled level for every 20 anions, which in oxides usually puts it 0.2 to 0.7 eV under the highest, and with nitrogen can put it further. Its conduction edge passes over up to as many empty levels that are spread over fewer than ten atoms.", "run_times": ["r²SCAN and HSE06 on the channel's crystal (4 atoms): 11 s on 16 vCPUs (Intel Xeon).", "melt, quench and vibrations of the glass with PET-MAD, 6 runs (99 atoms): 1,970 to 3,091 s each on 4 vCPUs (AMD EPYC).", "r²SCAN relaxation of the glass in the DFT code, 6 runs (99 atoms): 125 to 1,124 s each on 16 vCPUs (AMD EPYC, Intel Xeon).", "levels of the glass in the DFT code, once with HSE06 and twice with dielectric-dependent PBE0, 6 runs (99 atoms): 198 to 1,037 s each on 16 vCPUs (AMD EPYC, Intel Xeon).", "melt and quench of the insulator on the channel with PET-MAD, 10 runs (276 atoms): 581 to 1,950 s each on 16 vCPUs (AMD EPYC, Intel Xeon).", "r²SCAN relaxation of the stack in the DFT code, 10 runs (366 atoms): 359 to 1,039 s each on 16 vCPUs (AMD EPYC, Intel Xeon)."]}